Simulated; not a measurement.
{"formula": "NaCeON", "space_group": "R-3m", "property": "band gap", "method": {"name": "HSE06, without phonons or spin–orbit coupling, but for the values that name the coupling", "program": "dft", "known_error": "In our three tests on gaps that end in an empty f level, HSE06 without spin–orbit coupling lay 0 to 1.1 eV above the measured optical gap."}, "notes": ["HSE06's band edges were sought on its k-mesh, at points where the ground state's bands lie at or near their edges, and where its own levels pointed to a narrower gap. So a place that symmetry doesn't fix is usually taken from those bands, and is only rough.", "Coordinates of k are in the reciprocal axes of the conventional cell."], "structure": {"cell": {"a": 3.806, "c": 27.385}, "sites": [["Na", "6c", 0, 0, 0.197], ["Ce", "6c", 0, 0, 0.3863], ["O", "6c", 0, 0, 0.1087], ["N", "6c", 0, 0, 0.3013]], "relaxed_in": "r²SCAN", "starting_structure": "a calculated one from the Alexandria database"}, "values": {"band_gap_eV": 2.28, "gap_type": "indirect", "valence_top_at": "near k = (0.33, 0.33, 0.5)", "conduction_bottom_at": "Γ", "least_direct_gap_eV": 2.33, "least_direct_gap_at": "near k = (0.33, 0.33, 0)", "band_gap_with_spin_orbit_eV": 2.21}, "ground_state": {"method": "r²SCAN", "program": "dft", "energy_above_hull_meV_per_atom": 90, "band_gap_eV": 1.26, "magnetic_order": "none"}, "notes_on_the_results": {"notes": ["The gap with spin–orbit coupling is HSE06's, less the 0.07 eV that the coupling takes from the gap in r²SCAN on this structure."]}, "run_times": {"this_property": ["HSE06 single point with band energies (8 atoms, 144 k-points, bands at 3 k-points): 48 s on 16 vCPUs (Intel Xeon).", "r²SCAN+SOC single point with band energies (8 atoms, 100 k-points, with a search for the band edges over many further k-points): 7 s on 16 vCPUs (Intel Xeon).", "Together these used 15 vCPU-minutes.", "Of these, the runs added for a study of the band edges with spin–orbit coupling (methods run: r²SCAN+SOC) used 1.9 vCPU-minutes.", "A calculation may also rest on runs that weren't added for it."]}}